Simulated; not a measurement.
{"formula": "CuTa2O6", "space_group": "Pmmm", "property": "magnetic ground state among collinear orders", "method": {"name": "r²SCAN+U (U = 3 eV on Cu)", "program": "dft", "known_error": "It can choose the wrong order, or give one to a crystal that really has none, and on three antiferromagnets of divalent Cu in our tests, r²SCAN with a U made the strongest coupling 1.3 to 1.9 times the measured one. Its competing phases and elements may have used any of our builds. Put on one zero, their energies agreed within 0.13 meV per atom in nine of ten, but about one magnetic run in fifty ended in another state."}, "notes": ["The moments are spins alone, and a site's is that within a sphere whose radius is about 0.4 of its atom's shortest bond.", "A label such as Cu1 counts that element's sites, in the structure's order.", "The values with spin–orbit coupling rest on a further run, with no atom moved and the spins started along c. All the others leave it out.", "In our tests on ten oxides and oxychlorides of divalent Cu, the gap in r²SCAN with a U missed measured ones by 0.4 eV on average, and was from 1.0 too narrow to 0.4 too wide."], "caution": "Some of these results are doubtful; see the notes after them.", "structure": {"cell": {"a": 7.499, "b": 7.516, "c": 7.556}, "sites": [["Cu", "1a", 0, 0, 0], ["Cu", "1b", 0.5, 0, 0], ["Cu", "1c", 0, 0, 0.5], ["Cu", "1h", 0.5, 0.5, 0.5], ["Ta", "8A", 0.2489, 0.2549, 0.2502], ["O", "4u", 0, 0.2979, 0.2952], ["O", "4v", 0.5, 0.1815, 0.188], ["O", "4w", 0.1933, 0, 0.3213], ["O", "4x", 0.2967, 0.5, 0.1954], ["O", "4y", 0.187, 0.1845, 0], ["O", "4z", 0.3207, 0.3083, 0.5]], "relaxed_in": "r²SCAN+U (U = 3 eV on Cu)", "starting_structure": "a calculated one from the Materials Project"}, "values": {"magnetic_order": "ferrimagnetic", "kind_of_order_is_decided_in_this_method": true, "net_moment_μB_per_formula_unit": 0.5, "magnetisation_T": 0.055, "site_moments_μB": {"Cu1": -0.71, "Cu2": 0.71, "Cu3": 0.7, "Cu4": 0.7, "O2": 0.06, "O3": 0.06, "O5": -0.05, "O6": 0.06}, "with_spin_orbit": {"sizes_of_spin_moments_μB": {"Cu": 0.7}, "net_spin_moment_μB_per_formula_unit": 0.5}, "without_it_on_the_same_k_points": {"sizes_of_spin_moments_μB": {"Cu": 0.7}, "net_spin_moment_μB_per_formula_unit": 0.5}, "list_of_orders": [{"order": "the ground state's order (spins opposed in all of the Cu1–Cu2 pairs at 3.75 Å, all of the Cu1–Cu3 pairs at 3.78 Å and none of the Cu3–Cu4 pairs at 5.31 Å)", "energy_meV_per_magnetic_atom": -2.4}, {"order": "spins opposed in none of the Cu1–Cu2 pairs at 3.75 Å, none of the Cu1–Cu3 pairs at 3.78 Å and half of the Cu3–Cu4 pairs at 5.31 Å", "energy_meV_per_magnetic_atom": -1.9}, {"order": "spins opposed in half of the Cu1–Cu2 pairs at 3.75 Å, none of the Cu1–Cu3 pairs at 3.78 Å and half of the Cu3–Cu4 pairs at 5.31 Å", "energy_meV_per_magnetic_atom": -1.9}, {"order": "parallel spins", "energy_meV_per_magnetic_atom": 0}]}, "ground_state": {"method": "r²SCAN+U", "program": "dft", "energy_above_hull_meV_per_atom": 0}, "notes_on_the_results": {"notes": ["By their coarse meshes of k-points, the list's energies can be several meV off.", "Spins are opposed in all of the Cu1–Cu2 pairs at 3.75 Å and in all of the Cu1–Cu3 pairs at 3.78 Å.", "This is the lowest state found from 26 collinear starts. The list's distances and energies, per Cu, are from rougher runs with fewer k-points, on the structure relaxed from parallel spins. With the full k-points, and relaxed only where that promised a gain, this state lies 2.4 meV per Cu below parallel spins. Relaxing this order promised next to no gain, so its structure is the one to which the parallel start relaxed. The list leaves out further states, from −1.8 up.", "The electrons with a U may settle in several states, and this is the lowest that a search found in this cell."]}}